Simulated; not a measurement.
{"material": "amorphous ZrO₂", "defect": "Be in place of Zr", "method": "These results are calculated by density functional theory, in the hybrid HSE06 unless a key names another functional. The film is modelled by 6 periodic cells, with no surface, which were chosen from 12 for a low energy and a wide gap. First the learned potential PET-MAD-S 1.6 quenched them from the melt at about 70 K/ps, with springs to keep hot anions from pairing. r²SCAN then aged each by keeping whichever of over 100 local disturbances lowered it, and r²SCAN+rVV10 relaxed it to zero stress. Plain r²SCAN then relaxed its atoms once more. Each site is a random Zr atom of a cell. The film only relaxes about the defect, and isn't melted or annealed with it, so an impurity that was there during growth may be bonded otherwise. Our plane-wave PAW DFT code relaxed each charge at fixed volume and spin, first in r²SCAN (500 eV) from distorted starts and from the neighbouring charges' structures, and then in HSE06 (450 eV) from the best of those, at Γ. Spin–orbit coupling and zero-point motion are left out. Charged cells have Kumagai and Oba's correction, and vertical levels that of Gake et al., both in our own code, with the film's dielectric constants from perturbation theory in r²SCAN, at Γ in one to three of its cells.", "known_error": "In our tests, mostly on vacancies, H and main-group guests in oxides and nitrides, a site's thermodynamic level in HSE06 moved by 0.05 eV in VASP at the same structures (root mean square), by 0.2 in a cell four times as large, and by 0.2 with 60% more starts, which moved a mean of six sites by 0.1. Most hardly moved, and a few by 1 eV or more. Those starts moved HSE06's vertical levels by 0.4 eV, and formation energies in both HSE06 and r²SCAN by 0.2, apart from two sites in Si₃N₄. Where we compared them, HSE06's gaps of such cells lay from about 1.5 eV under measured ones (SiO₂ and AlN) to about 1 over (Nb₂O₅), so whether a level near an edge is in a real film's gap isn't settled.", "check_against_measurements": "In HSE06, eleven vertical levels in amorphous oxides were 0.9 eV from measured absorption, photoemission and detrapping energies (root mean square), which misses our bar of 0.6, though an absorption also has the attraction that these leave out. The error in a change was 1.2 eV, against 2.1 for predicting none. HSE06's thermodynamic levels in two silicate glasses failed against redox potentials in melts: under 80% of pairs were in order, and changes were worse than predicting none. A melt compensates each charge and these cells don't, and the errors follow the defect's charge, by about 1 eV for each unit.", "definitions": "A level is the Fermi level at which two relaxed charges are equal in energy, whatever barrier lies between them. A vertical level keeps the atoms of its first charge, and has no attraction between electron and hole. Each method's edges are its own highest filled and lowest empty levels of the same cell with nothing added. They can be tail states, and they and the film's own traps can lie on the miscoordinated atoms that a fast quench leaves. U is the level at which a charge gains an electron less that at which it loses one. It is given only at sites where every carrier is on or beside the defect, and the spin on the Be changes in both steps with no bond between anions made or broken, so its mean needn't be the difference of the mean levels. A carrier counts as spread if under about half of it lies in a sphere of 15 atoms' volume. So small a cell can't hold a shallow, hydrogen-like state. A state with no unpaired electron is spin-restricted. Each method has its own state of each charge, which is the lowest that it found, except that one with a spread carrier has to be 0.7 eV lower to count, and one with a carrier trapped elsewhere 0.5 eV. Charges that weren't tried can be lower, as the film itself can trap further carriers. A bond is any contact within 0.45 Å of the covalent radii's sum that no third atom bridges at over 80°. Formation energies have the Fermi level at the method's own valence edge, and exchange atoms with hcp Be and ω-Zr. They leave out what the glass itself gained, where undoing the defect shows a gain. If the Be held all the change, its formal valence would be the charge plus 4. An atom's spin or share is that in its Voronoi cell.", "charges_tried": ["0", "−1", "−2"], "site": "3 of 6", "place_angstrom": [10.26, 4.59, 0.39], "bonds_of_the_Zr_that_was_there_in_r2scan": "O at 1.97, O at 2.02, O at 2.13, O at 2.13, O at 2.19, O at 2.48 Å", "the_host_cells_atoms_by_number_of_bonds_in_r2scan": {"O": {"2": 2, "3": 44, "4": 26}, "Zr": {"5": 1, "6": 14, "7": 17, "8": 4}}, "structure_before_relaxing_made_from_the_r2scan_host": {"lattice_angstrom": [[10.934, -0.122, 0.162], [-0.114, 11.28, 0.072], [0.161, 0.07, 10.862]], "positions_angstrom": {"O1": [3.13, 9.31, 3.2], "O2": [2.6, 5.38, 9.8], "O3": [5.47, 4.79, 5.38], "O4": [10.8, 6.61, 10.31], "O5": [4.55, 7.03, 3.26], "O6": [2.62, 10.76, 8.12], "O7": [4.6, 0.75, 9.43], "O8": [3.43, 4.46, 2.07], "O9": [6.38, 7.21, 7.99], "O10": [10.29, 1.44, 11.53], "O11": [7.09, 6.42, 3.68], "O12": [6.81, 1.28, 4.74], "O13": [9.45, -0.11, 6.65], "O14": [0.7, 9.49, 3.93], "O15": [7.52, 9.7, 7.96], "O16": [8.4, 7.69, 9.93], "O17": [2.09, 2.19, 8.44], "O18": [2.09, 0.56, 2.9], "O19": [9.95, 2.79, 7.47], "O20": [8.09, 10.7, 4.19], "O21": [4.83, 9.09, 8.9], "O22": [7.8, 10.85, 10.19], "O23": [1.36, 7.56, 6.01], "O24": [4.35, 2.72, 0.36], "O25": [3.5, 4.63, 7.32], "O26": [9.49, 7.07, 3.08], "O27": [10.01, 9.75, 10.71], "O28": [7.24, 2.45, 10.12], "O29": [2.85, 8.97, 0.73], "O30": [9.56, 6.37, 6.43], "O31": [8.59, 5.69, 1.14], "O32": [11.3, 3.45, 9.98], "O33": [6.01, 9.33, 2.89], "O34": [0.92, 5.54, 1.14], "O35": [10.4, 11.09, 2.65], "O36": [4.42, 11.37, 4.52], "O37": [10.81, 5.21, 4.39], "O38": [1.76, 3.09, 3.58], "O39": [4.76, 0.81, 1.92], "O40": [8.69, 3.93, 5.16], "O41": [4.44, 7.04, 6.27], "O42": [0.84, 10.7, 6.16], "O43": [-0.87, 3.77, 2.12], "O44": [10.79, 1.36, 4.8], "O45": [3.03, 5.32, 4.55], "O46": [4.48, 3.01, 3.83], "O47": [6.97, 3.86, 3.37], "O48": [7.43, 1.69, 7.17], "O49": [7.08, 4.29, 7.31], "O50": [3.61, 6.7, 0.73], "O51": [1.58, 7.08, 3.39], "O52": [0.49, 8.33, 1.2], "O53": [8.52, -2.15, 1.88], "O54": [2.6, 1.38, 5.91], "O55": [9.32, 8.7, 5.12], "O56": [7.27, 0.68, 1.59], "O57": [3.28, 9.25, 5.98], "O58": [-0.09, 0.63, 8.6], "O59": [2.0, -0.06, 10.96], "O60": [5.85, 5.12, 1.22], "O61": [8.75, 4.98, 9.45], "O62": [4.89, 2.57, 6.55], "O63": [2.16, 8.43, 9.18], "O64": [5.61, 5.13, 9.49], "O65": [1.75, 2.48, 11.95], "O66": [5.15, 10.12, 0.27], "O67": [11.18, 5.35, 8.0], "O68": [6.61, 9.12, 5.47], "O69": [5.36, 10.92, 7.0], "O70": [6.27, 7.72, 11.27], "O71": [10.48, 8.63, 8.12], "O72": [1.26, 3.57, 6.27], "Zr73": [6.75, 3.14, 5.47], "Zr74": [9.7, 6.71, 8.46], "Zr75": [10.09, 10.6, 4.74], "Zr76": [8.11, 3.04, 8.47], "Zr77": [9.52, 7.8, 0.93], "Zr78": [0.22, 1.96, 2.57], "Zr79": [1.01, 1.56, 10.16], "Zr80": [1.61, 5.07, 3.0], "Zr81": [6.15, 0.06, 3.25], "Zr82": [8.96, -0.27, 1.03], "Zr83": [0.53, 1.47, 6.7], "Zr84": [1.49, 9.95, 1.99], "Zr85": [1.77, 4.26, 8.33], "Zr86": [3.31, 3.48, 5.48], "Zr87": [4.24, 4.82, 10.97], "Zr88": [5.41, 5.53, 7.36], "Zr89": [6.99, 5.89, -0.26], "Zr90": [7.69, 8.39, 3.82], "Zr91": [8.64, 5.02, 3.35], "Zr92": [4.13, 0.97, 7.46], "Zr93": [3.44, 10.21, 9.93], "Zr94": [5.26, 5.06, 3.3], "Zr95": [5.36, 8.72, 6.94], "Zr96": [4.59, 8.38, 1.72], "Zr97": [3.38, 2.28, 2.22], "Zr98": [1.96, 7.23, 10.82], "Zr99": [10.34, 4.45, 6.24], "Zr100": [7.32, 11.15, 6.26], "Zr101": [2.62, 10.86, 4.73], "Zr102": [10.79, 7.36, 4.73], "Zr103": [9.37, 10.25, 8.75], "Zr104": [3.12, 7.51, 4.69], "Zr105": [1.57, 9.12, 7.35], "Zr106": [6.62, 9.15, 9.83], "Zr107": [5.93, 1.19, 10.98], "Be108": [10.26, 4.59, 0.39]}}, "gap_in_hse06_ev": 5.15, "gap_in_r2scan_ev": 3.99, "levels": [{"charges": "0/−1", "above_valence_edge_in_hse06_ev": 1.83, "below_conduction_edge_in_hse06_ev": 3.32, "above_valence_edge_in_r2scan_ev": 1.21, "notes_on_hse06": ["Here a carrier lies mainly on the film's atoms beyond the defect's first neighbours at charge 0 and −1, in a trap that the film has anyway or that the defect made."]}, {"charges": "−1/−2", "above_valence_edge_in_hse06_ev": 1.18, "below_conduction_edge_in_hse06_ev": 3.96, "above_valence_edge_in_r2scan_ev": 0.06, "notes_on_hse06": ["Here a carrier lies mainly on the film's atoms beyond the defect's first neighbours at charge −1, in a trap that the film has anyway or that the defect made."]}, {"charges": "0/−2", "above_valence_edge_in_hse06_ev": 1.5, "below_conduction_edge_in_hse06_ev": 3.64, "above_valence_edge_in_r2scan_ev": 0.63, "notes_on_hse06": ["Here a carrier lies mainly on the film's atoms beyond the defect's first neighbours at charge 0, in a trap that the film has anyway or that the defect made."]}], "states_in_hse06": [{"charge": "0", "unpaired_electrons": 0, "carriers": "some trapped elsewhere in the film", "lowest_of_the_charges_tried_at_fermi_levels": "below 1.50 eV", "formation_energy_in_r2scan_ev": 6.53, "bonds_of_the_added_Be": "O at 1.58, O at 1.61, O at 1.75, O at 1.76 Å", "new_bonds_between_anions": ["O1–O36 at 1.44 Å"], "trapped_pairs": [{"what": "two holes, in a new bond", "mainly_on": [{"atom": "O1", "from_the_added_atom_angstrom": 6.6, "bonds": "O at 1.44, Zr at 2.23, Zr at 2.49, Zr at 2.50, Zr at 2.65 Å"}, {"atom": "O36", "from_the_added_atom_angstrom": 7.0, "bonds": "O at 1.44, Zr at 2.08, Zr at 2.19 Å"}]}], "other_minima": [{"uncorrected_energy_over_this_in_hse06_ev": 0.9, "unpaired_electrons": 0, "carriers": "on or beside the defect"}], "unpaired_electrons_tried_in_either_method": [0, 2], "starts": {"HSE06": 5, "r²SCAN": 26}, "largest_force_ev_per_angstrom": 0.025, "relaxed_positions_of_atoms_that_moved_over_0.15_angstrom": {"O1": [3.49, 9.54, 3.39], "O2": [2.5, 5.04, 10.06], "O4": [10.92, 6.85, 10.23], "O12": [6.43, 1.16, 4.71], "O14": [0.9, 9.65, 3.95], "O17": [2.04, 2.12, 8.32], "O22": [7.85, 10.68, 10.16], "O26": [9.49, 6.91, 3.15], "O27": [10.16, 9.83, 10.62], "O28": [7.2, 2.36, 9.98], "O29": [2.84, 9.02, 0.9], "O32": [11.45, 3.44, 10.07], "O33": [6.16, 9.23, 2.75], "O36": [4.3, 10.52, 4.07], "O43": [-0.99, 3.51, 2.54], "O48": [7.46, 1.75, 6.99], "O49": [6.93, 4.22, 7.26], "O53": [8.68, -2.27, 1.86], "O56": [7.31, 0.55, 1.49], "O61": [8.55, 5.09, 9.13], "O65": [1.75, 2.78, 11.91], "O69": [5.25, 10.97, 6.84], "Zr77": [9.57, 7.53, 0.96], "Zr81": [6.28, -0.04, 3.11], "Zr82": [9.05, -0.42, 0.97], "Zr84": [1.36, 10.11, 1.91], "Zr91": [8.66, 4.88, 3.23], "Zr96": [4.69, 8.29, 1.6], "Zr101": [2.39, 10.88, 4.8], "Be108": [12.08, 4.07, 0.38]}}, {"charge": "−1", "unpaired_electrons": 1, "carriers": "some trapped elsewhere in the film", "formation_energy_in_r2scan_ev": 7.74, "correction_included_in_hse06_ev": 0.38, "bonds_of_the_added_Be": "O at 1.57, O at 1.57, O at 1.66 Å", "atoms_with_most_spin": [{"atom": "O36", "spin": 0.79, "from_the_added_atom_angstrom": 7.2, "bonds": "Zr at 2.05, Zr at 2.11 Å"}, {"atom": "O1", "spin": 0.14, "from_the_added_atom_angstrom": 6.5, "bonds": "Zr at 2.18, Zr at 2.26, Zr at 2.33, Zr at 2.36 Å"}], "other_minima": [{"uncorrected_energy_over_this_in_hse06_ev": 0.52, "unpaired_electrons": 1, "carriers": "on or beside the defect"}, {"uncorrected_energy_over_this_in_hse06_ev": 2.71, "unpaired_electrons": 1}], "unpaired_electrons_tried_in_either_method": [1], "starts": {"HSE06": 5, "r²SCAN": 16}, "largest_force_ev_per_angstrom": 0.038, "relaxed_positions_of_atoms_that_moved_over_0.15_angstrom": {"O4": [10.88, 6.86, 10.2], "O12": [6.59, 1.22, 4.71], "O14": [0.83, 9.57, 4.01], "O32": [11.49, 3.51, 10.28], "O36": [4.46, 11.01, 4.38], "O43": [-0.54, 3.75, 2.1], "O49": [6.96, 4.25, 7.23], "O61": [8.52, 5.11, 9.17], "Zr77": [9.59, 7.62, 0.93], "Zr81": [6.31, 0.01, 3.14], "Zr82": [9.06, -0.4, 1.01], "Zr91": [8.67, 4.99, 3.2], "Zr101": [2.46, 10.82, 4.78], "Be108": [11.14, 4.08, 0.85]}}, {"charge": "−2", "unpaired_electrons": 0, "lowest_of_the_charges_tried_at_fermi_levels": "above 1.50 eV", "formation_energy_in_r2scan_ev": 7.8, "correction_included_in_hse06_ev": 0.79, "bonds_of_the_added_Be": "O at 1.56, O at 1.56, O at 1.66 Å", "other_minima": [{"uncorrected_energy_over_this_in_hse06_ev": 0.1, "unpaired_electrons": 0}], "unpaired_electrons_tried_in_either_method": [0], "starts": {"HSE06": 3, "r²SCAN": 11}, "largest_force_ev_per_angstrom": 0.034, "relaxed_positions_of_atoms_that_moved_over_0.15_angstrom": {"O4": [10.86, 6.87, 10.21], "O32": [11.46, 3.52, 10.29], "O43": [-0.51, 3.76, 2.12], "O61": [8.51, 5.12, 9.18], "Zr77": [9.57, 7.64, 0.93], "Be108": [11.14, 4.09, 0.85]}}]}